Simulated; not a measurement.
{"formula": "MgGaAlS4", "space_group": "I-4", "property": "orbital make-up of the electronic states", "method": {"name": "r²SCAN, with Löwdin's projections of the states", "program": "our DFT code", "known_error": "In our tests on 61 crystals, our DFT code and VASP agreed within 0.05 eV on a centre and 1 point on a share nine times in ten, but another choice of orbitals often changes a share by 10 to 60% of itself, and typically moves a centre by 0.1 eV, or by 0.3 for an early metal's d and 0.7 for a metal's p."}, "notes": ["Our DFT code projects the states on free atoms' orbitals, made orthogonal by Löwdin's method, and our own script averages over energy, so counts and shares are approximate.", "A shell's centre is the mean energy of the middle 80% of its filled states, over all its element's atoms, and its marks are the means around their 10% and 90% points. Its count includes its share of the bonds, so a formally empty shell has one too.", "Energies are from the valence-band top, and states are counted down to −17 eV. A shell may have gaps between its marks, so its centre is a mean and needn't be a level. Weight in a distant band can pull a mark far out, and the centre too.", "The shares of the highest filled and the lowest empty state are means over any states that are degenerate with them. Those within 0.3 eV can differ, since a flatter band nearby can outweigh that state.", "The remaining notes are on the crystal's structure and ground state.", "The gap in r²SCAN is typically 20 to 30% too narrow, by our tests."], "caution": "Some of these results are doubtful; see the notes after them.", "structure": {"cell": {"a": 5.52, "c": 10.179}, "sites": [["Mg", "2a", 0, 0, 0], ["Ga", "2b", 0, 0, 0.5], ["Al", "2c", 0, 0.5, 0.25], ["S", "8g", 0.2314, 0.242, 0.3676]], "relaxed_in": "r²SCAN", "starting_structure": "a calculated one, made by putting other elements into a structure from the Materials Project or the Crystallography Open Database and relaxing it with the learned potential PET-OMat"}, "values": {"filled_shells": {"Ga 4s": {"electrons_per_atom": 0.9, "centre_eV": -7.1, "lower_mark_eV": -12.6, "upper_mark_eV": -4.3}, "Ga 4p": {"electrons_per_atom": 1.7, "centre_eV": null, "lower_mark_eV": null, "upper_mark_eV": -1.4}, "Al 3p": {"electrons_per_atom": 1.6, "centre_eV": null, "lower_mark_eV": null, "upper_mark_eV": -1.4}, "S 3p": {"electrons_per_atom": 4.9, "centre_eV": -1.78, "lower_mark_eV": -4.3, "upper_mark_eV": -0.2}}, "shares_within_0.3_eV_of_the_valence_band_top_percent": {"S 3p": 95, "Ga 4p": 1, "the rest": 3}, "shares_within_0.3_eV_of_the_conduction_band_bottom_percent": {"Ga 4s": 28, "S 3p": 21, "Al 3p": 4, "Ga 4p": 4, "the rest": 43}, "shares_of_the_highest_filled_state_percent": {"S 3p": 97, "Ga 4p": 1, "the rest": 2}, "shares_of_the_lowest_empty_state_percent": {"Ga 4s": 27, "S 3p": 16, "the rest": 58}}, "ground_state": {"method": "r²SCAN", "program": "our DFT code", "energy_above_hull_meV_per_atom": 8, "magnetic_order": "none"}, "notes_on_the_results": {"notes": ["Part of Ga 4p lies far down, among the s bands, which pull its lower mark down to −11.9 eV, and can pull its centre too, which comes out at −5.51 eV, so neither is given as a value.", "Part of Al 3p lies far down, among the s bands, which pull its lower mark down to −12.1 eV, and can pull its centre too, which comes out at −5.80 eV, so neither is given as a value.", "The rest of the states lies in shells that aren't named, such as most elements' outer s, or in no orbital, as between the atoms. At the conduction-band bottom it is so large that the named shells are a poor description. Most metals' empty p shells aren't projected on, so their neighbours' counts and shares take in part of that weight."]}, "run_times": {"this_property": ["Our DFT code, r²SCAN single point with density of states (7 atoms, 5×5×5 k-mesh, 12×12×12 k-mesh for the density of states): 11 s on 16 vCPUs (AMD EPYC)."]}}